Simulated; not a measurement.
{"formula": "LaIrAl3", "space_group": "I4mm", "property": "relaxed structure and formation energy", "method": {"name": "r²SCAN", "program": "dft", "known_error": "On alloys and other crystals with few anions or none in our tests, it missed measured formation enthalpies by 0.05 eV per atom and volumes by 1.5% on average. Its competing phases and elements may have used any of our builds. Put on one zero, their energies agreed within 0.13 meV per atom in nine of ten, but about one magnetic run in fifty ended in another state."}, "notes": ["A learned potential took the relaxation's first steps, and DFT finished it. No distortion of lower symmetry was looked for, except any that an order of spins or orbitals brings, so the crystal may be unstable against one.", "The values with spin–orbit coupling rest on a further run, with no atom moved. All the others leave it out.", "The hull is built from a list of measured and predicted phases of these elements, in the same method. Most of those were relaxed by a learned potential and then loosely by DFT, which in a few left the potential's cell as it was.", "In our tests the cohesive energies of 22 transition metals missed by 0.4 eV per atom on average, and a compound carries its elements' errors in proportion.", "The states at the Fermi level are averaged over about 0.1 eV.", "A label such as Al1 counts that element's sites, in the structure's order.", "The formation energy is relative to double hcp La, fcc Ir and fcc Al.", "Our list of phases has no other structure of this formula, so none was compared."], "structure": {"cell": {"a": 4.321, "c": 10.842}, "sites": [["La", "2a", 0, 0, 0], ["Ir", "2a", 0, 0, 0.3661], ["Al", "2a", 0, 0, 0.592], ["Al", "4b", 0, 0.5, 0.2515]], "relaxed_in": "r²SCAN", "before_relaxation": {"source": "a calculated one from the Open Quantum Materials Database", "space_group": "I4mm", "cell": {"a": 4.323, "c": 10.899}, "sites": [["La", "2a", 0, 0, 0], ["Ir", "2a", 0, 0, 0.3668], ["Al", "2a", 0, 0, 0.5929], ["Al", "4b", 0, 0.5, 0.2499]]}}, "values": {"formation_energy_eV_per_atom": -0.748, "energy_above_hull_meV_per_atom": 94, "cohesive_energy_eV_per_atom": 5.11, "band_gap_eV": 0.0, "states_at_fermi_level_per_eV_per_atom": 0.56, "unenhanced_sommerfeld_coefficient_mJ_per_K2_per_mol_of_atoms": 1.32, "density_g_per_cm3": 6.76, "volume_Å3_per_atom": 20.24, "magnetic_order": "none", "formation_energy_with_spin_orbit_eV_per_atom": -0.746, "band_gap_with_spin_orbit_eV": 0.0, "states_at_fermi_level_with_spin_orbit_per_eV_per_atom": 0.56, "dimensions_of_bonding": 3, "is_polar": true, "nearest_neighbours_Å": {"Ir–Al": 2.45, "La–Al": 3.21}, "neighbours": {"La": "12 Al (4 at 3.21, 4 at 3.45 and 4 at 3.48 Å) and 4 Ir at 3.38 Å", "Ir": "5 Al (1 at 2.45 and 4 at 2.49 Å) and 4 La at 3.38 Å", "Al1": "1 Ir at 2.45 Å, 4 Al at 2.77 Å and 4 La at 3.21 Å", "Al2": "2 Ir at 2.49 Å (120° apart), 6 Al (2 at 2.77 and 4 at 3.06 Å) and 4 La (2 at 3.45 and 2 at 3.48 Å) [distorted cuboctahedron]"}, "lowest_mixture_of_other_formulas": [{"formula": "La2Ir3Al9", "space_group": "Cmcm", "share_of_atoms": 0.7, "formation_energy_eV_per_atom": -0.887, "structure_is_from": "the Materials Project"}, {"formula": "LaIrAl2", "space_group": "Cmcm", "share_of_atoms": 0.2, "formation_energy_eV_per_atom": -0.871, "structure_is_by_analogy": true}, {"formula": "LaAl", "space_group": "Cmcm", "share_of_atoms": 0.1, "formation_energy_eV_per_atom": -0.466, "structure_is_from": "the Materials Project"}], "energy_above_that_mixture_meV_per_atom": 94}, "notes_on_the_results": {"notes": ["No lower state came from starting with parallel or opposed spins."]}, "run_times": {"relaxation_and_ground_state": ["The learned potential PET-MAD, first guess at the structure, which DFT may not use (5 atoms): 13 s on 4 vCPUs (AMD EPYC).", "r²SCAN single point, 10 runs: from 6 s (5 atoms, 400 k-points, light settings) to 15 s (10 atoms, 200 k-points, spin-polarised, light settings) on 4 vCPUs (AMD EPYC), summing to 89 s.", "r²SCAN single point (10 atoms, 256 k-points, spin-polarised, light settings): 11 s on 16 vCPUs (AMD EPYC).", "r²SCAN relaxation (5 atoms, 400 k-points, 6 steps): 12 s on 4 vCPUs (AMD EPYC).", "r²SCAN single point with band energies (5 atoms, 512 k-points, bands at 199 k-points): 15 s on 4 vCPUs (AMD EPYC).", "r²SCAN single point with density of states (5 atoms, 243 k-points, 1,944-point k-mesh for the density of states): 11 s on 4 vCPUs (AMD EPYC).", "r²SCAN+SOC single point with density of states (5 atoms, 243 k-points, 1,944-point k-mesh for the density of states): 12 s on 16 vCPUs (AMD EPYC).", "Together these used 15 vCPU-minutes."]}}